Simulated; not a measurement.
{"formula": "TiFe2Pd8", "space_group": "C2/m", "property": "orbital make-up of the electronic states", "method": {"name": "r²SCAN, with Löwdin's projections of the states", "program": "our DFT code", "known_error": "In our tests on 61 crystals, our DFT code and VASP agreed within 0.05 eV on a centre and 1 point on a share nine times in ten, but another choice of orbitals often changes a share by 10 to 60% of itself, and typically moves a centre by 0.1 eV, or by 0.3 for an early metal's d and 0.7 for a metal's p."}, "notes": ["Our DFT code projects the states on free atoms' orbitals, made orthogonal by Löwdin's method, and our own script averages over energy, so counts and shares are approximate.", "A shell's centre is the mean energy of the middle 80% of its filled states, over all its element's atoms, and its marks are the means around their 10% and 90% points. Its count includes its share of the bonds, so a formally empty shell has one too.", "Energies are from the Fermi level, and states are counted down to −12 eV, or −17 for Ti 3d. A shell may have gaps between its marks, so its centre is a mean and needn't be a level. Weight in a distant band can pull a mark far out, and the centre too.", "Densities of states are of both spins, and are converged to about 5%, except beside narrow peaks and in dips. Those at the Fermi level are averaged over about 0.1 eV, so beside a steep edge they take in its tail.", "The rest of the states lies in shells that aren't named, such as most elements' outer s, or in no orbital, as between the atoms. Most metals' empty p shells aren't projected on, so their neighbours' counts and shares take in part of that weight.", "The remaining notes are on the crystal's structure and ground state.", "r²SCAN puts the magnetic metals Cr, Fe and Co too low in energy beside many of their compounds, so one that has been made can seem unstable, most of all where that element is among its competing phases.", "r²SCAN can give a metal moments that are too large, or that the real one lacks, and can choose the wrong order."], "values": {"filled_shells": {"Ti 3d": {"electrons_per_atom": 2.6, "centre_eV": -2.55, "lower_mark_eV": -5.0, "upper_mark_eV": -0.4}, "Fe 3d": {"electrons_per_atom": 6.4, "centre_eV": -3.87, "lower_mark_eV": -5.5, "upper_mark_eV": -1.1}, "Pd 4d": {"electrons_per_atom": 9.3, "centre_eV": -3.14, "lower_mark_eV": -5.1, "upper_mark_eV": -1.2}}, "states_at_the_fermi_level_per_eV_per_atom": 0.54, "mean_states_per_eV_per_atom_in_ranges_from_the_fermi_level": {"−1.5 to 0 eV": 0.92, "−0.3 to 0 eV": 0.49, "0 to 0.3 eV": 0.69, "0 to 1.5 eV": 0.94}, "shares_at_the_fermi_level_percent": {"Pd 4d": 35, "Fe 3d": 24, "Ti 3d": 14, "the rest": 27}, "states_at_the_fermi_level_per_eV_per_atom_of_its_element": {"Ti 3d": 0.83, "Fe 3d": 0.73, "Pd 4d": 0.26}}, "structure": {"cell": {"a": 13.747, "b": 3.946, "c": 6.174, "beta": 107.3}, "sites": [["Ti", "2a", 0, 0, 0], ["Fe", "4i", 0.2779, 0, 0.3511], ["Pd", "4i", 0.1014, 0, 0.4562], ["Pd", "4i", 0.18, 0, 0.9191], ["Pd", "4i", 0.3572, 0, 0.8048], ["Pd", "4i", 0.4569, 0, 0.2683]], "relaxed_in": "r²SCAN", "starting_structure": "a calculated one from the Alexandria database"}, "ground_state": {"method": "r²SCAN", "program": "our DFT code", "energy_above_hull_meV_per_atom": 36, "magnetic_order": "ferromagnetic"}, "notes_on_the_results": {"notes": ["Within 1.5 eV of the Fermi level the density of states, per eV and atom and averaged over about 0.1 eV, is highest (1.53) at the lower end of that range. Within 1.5 eV of the Fermi level it is lowest (0.48) at −0.20 eV."]}, "run_times": {"this_property": ["Our DFT code, r²SCAN single point with density of states (11 atoms, 486 k-points, 3,179-point k-mesh for the density of states, spin-polarised): 2.6 min on 16 vCPUs (AMD EPYC)."]}}